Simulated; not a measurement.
{"formula": "Nb2V3Si", "space_group": "R-3m", "property": "relaxed structure and formation energy", "method": {"name": "r²SCAN", "program": "dft", "known_error": "On alloys and other crystals with few anions or none in our tests, it missed measured formation enthalpies by 0.05 eV per atom and volumes by 1.5% on average. Its competing phases and elements may have used any of our builds. Put on one zero, their energies agreed within 0.13 meV per atom in nine of ten, but about one magnetic run in fifty ended in another state."}, "notes": ["A learned potential took the relaxation's first steps, and DFT finished it. No distortion of lower symmetry was looked for, except any that an order of spins or orbitals brings, so the crystal may be unstable against one.", "The hull is built from a list of measured and predicted phases of these elements, in the same method. Most of those were relaxed by a learned potential and then loosely by DFT, which in a few left the potential's cell as it was.", "In our tests the cohesive energies of 22 transition metals missed by 0.4 eV per atom on average, and a compound carries its elements' errors in proportion.", "The states at the Fermi level are averaged over about 0.1 eV.", "The formation energy is relative to bcc Nb, bcc V and diamond Si."], "caution": "Some of these results are doubtful; see the notes after them.", "structure": {"cell": {"a": 4.897, "c": 12.715}, "sites": [["Nb", "6c", 0, 0, 0.3739], ["V", "9d", 0.5, 0, 0.5], ["Si", "3a", 0, 0, 0]], "relaxed_in": "r²SCAN", "before_relaxation": {"source": "a calculated one from the Alexandria database", "space_group": "R-3m", "cell": {"a": 4.925, "c": 12.749}, "sites": [["Nb", "6c", 0, 0, 0.3741], ["V", "9d", 0.5, 0, 0.5], ["Si", "3a", 0, 0, 0]]}}, "values": {"formation_energy_eV_per_atom": -0.354, "energy_above_hull_meV_per_atom": 33, "cohesive_energy_eV_per_atom": 5.61, "band_gap_eV": 0.0, "states_at_fermi_level_per_eV_per_atom": 0.83, "unenhanced_sommerfeld_coefficient_mJ_per_K2_per_mol_of_atoms": 1.96, "density_g_per_cm3": 6.92, "volume_Å3_per_atom": 14.67, "magnetic_order": "none", "dimensions_of_bonding": 3, "is_polar": false, "nearest_neighbours_Å": {"V–V": 2.45, "V–Si": 2.55, "Nb–Si": 2.87}, "neighbours": {"Nb": "3 Si at 2.87 Å, 9 V (6 at 2.93 and 3 at 2.99 Å) and 4 Nb (3 at 3.01 and 1 at 3.21 Å)", "V": "4 V at 2.45 Å, 2 Si at 2.55 Å and 6 Nb (4 at 2.93 and 2 at 2.99 Å) [icosahedron]", "Si": "6 V at 2.55 Å and 6 Nb at 2.87 Å [icosahedron]"}, "lowest_mixture_of_other_formulas": [{"formula": "NbV2", "space_group": "P6_3/mmc", "share_of_atoms": 0.5, "formation_energy_eV_per_atom": -0.063, "structure_is_by_analogy": true}, {"formula": "NbVSi", "space_group": "Pnma", "share_of_atoms": 0.5, "formation_energy_eV_per_atom": -0.712, "structure_is_from": "OQMD"}], "energy_above_that_mixture_meV_per_atom": 33}, "notes_on_the_results": {"notes": ["Another structure of this formula, one built by analogy with a form of Ta₂V₃Si, in space group P6_3/mmc, lies 3 meV per atom below the crystal, which counts as a tie, and has nearly the same volume.", "No lower state came from starting with parallel or opposed spins."]}, "run_times": {"relaxation_and_ground_state": ["The learned potential PET-OMat, first guess at the structure, which DFT may not use (6 atoms): 10 s on 4 vCPUs (AMD EPYC).", "r²SCAN single point, 11 runs: from 3 s (6 atoms, 392 k-points, light settings) to 17 s (12 atoms, 196 k-points, spin-polarised, light settings) on 4 vCPUs (AMD EPYC), summing to 81 s.", "r²SCAN single point, 3 runs (12 atoms, spin-polarised, light settings): from 13 s (196 k-points) to 19 s (256 k-points) on 16 vCPUs (AMD EPYC), summing to 47 s.", "r²SCAN relaxation (6 atoms, 432 k-points, 7 steps): 8 s on 4 vCPUs (AMD EPYC).", "r²SCAN single point with band energies (6 atoms, 8×8×8 k-mesh, bands at 278 k-points): 13 s on 4 vCPUs (AMD EPYC).", "Together these used 20 vCPU-minutes."]}}